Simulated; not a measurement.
{"formula": "Mo3Ge", "space_group": "Pm-3n", "property": "electric field gradients and quadrupole couplings", "method": {"name": "r²SCAN", "program": "dft", "known_error": "In our tests on 74 crystals, 83 quadrupole couplings of various elements lay typically 10% from the measured ones, and within 25% four times in five, though small ones can be far off."}, "notes": ["The gradients are for atoms at rest. Vzz is the tensor's principal value of largest size. A coupling is the size of eQVzz/h, for the isotope's tabulated quadrupole moment Q (Stone, IAEA, INDC(NDS)-0833, 2021)."], "values": {"sites": {"Mo": {"Vzz_1e21_V_per_m2": 2.82, "asymmetry": 0.0, "Vzz_axis": "along ⟨100⟩ (towards a neighbouring Mo)", "isotope": "95Mo", "quadrupole_coupling_size_MHz": 1.5, "highest_NQR_line_MHz": 0.45}, "Ge": {"Vzz_1e21_V_per_m2": 0.0}}}, "structure": {"cell": {"a": 4.934}, "sites": [["Mo", "6c", 0.25, 0, 0.5], ["Ge", "2a", 0, 0, 0]], "relaxed_in": "r²SCAN", "starting_structure": "a calculated one from the Materials Project"}, "ground_state": {"method": "r²SCAN", "program": "dft", "energy_above_hull_meV_per_atom": 0, "magnetic_order": "none"}, "notes_on_the_results": {"notes": ["By Löwdin's projections, Mo's d orbitals hold 5.36 electrons, and dxy + dx²−y² − (dxz + dyz)/2 − dz² is +0.01, with z along the axis of Vzz. These counts move charge from anions to cations, so they compare only between sites with like neighbours, and to about 0.03 electron. A positive imbalance makes Vzz more positive, but uneven p orbitals, which aren't counted, often outweigh it."]}, "run_times": {"this_property": ["r²SCAN single point with electric field gradients, 2 runs (8 atoms): 8 s (1,458 k-points) and 12 s (3,456 k-points) on 4 vCPUs (AMD EPYC).", "r²SCAN single point (8 atoms, 686 k-points): 5 s on 4 vCPUs (AMD EPYC).", "Together these used 1.7 vCPU-minutes."]}}